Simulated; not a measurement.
{"property": "adsorption energy", "adsorbate": "C4F6", "adsorbate_name": "hexafluorobutadiene", "adsorbate_formula": "C4F6", "surface": "bare Mo(110)", "series": ["Adsorption of the fluorocarbons on bare Mo(110), changing the carbon frame", "Adsorption of C4F6 on the close-packed faces of bare metals, changing the metal", "Adsorption of C4F6 on the metals, nitrides and oxides that meet in selective deposition, changing the surface"], "definition": "The energy of the slab with one adsorbate, less those of the relaxed clean slab and the free adsorbate, so that a negative one means binding. It has no zero-point, thermal or spin–orbit term.", "method": "Plane-wave PAW DFT, with a dipole correction and Gaussian smearing of 0.2 eV, extrapolated to none. r²SCAN+rVV10 relaxed the slabs at a cutoff of 570 eV with a Γ-centred 3×3 mesh. rev-vdW-DF2 and vdW-DF2 each relaxed the lowest structure and its references again, with no search of its own (so a looser form may be lower in it) and with the slab scaled to its own lattice, at 510 eV (570 for vdW-DF2). The free adsorbate is in a box, at Γ with 0.01 eV of smearing, relaxed from a conformer that the learned potential OrbMol chose. The DFT code's cutoffs are the middle of a smooth edge, and its single points have its search for lower electronic states. The slab's runs have no spin.", "slab": "The slab was cut from the bulk crystal, with 4 atomic layers. The lowest 2 are held at the bulk's places. Its cell has 64 Mo, and one adsorbate on one side, which is 0.89 per nm².", "search": "The learned potential PET-MAD with D3 and another learned potential proposed poses from 240 starts and 64 further moves. DFT took a few steps in 10 trials, and went on to relax 4. The search was for the whole molecule, and didn't look for its reactions, whose products may lie much lower. Starts were put in contact, so a barrier may lie between the gas and a structure here.", "known_errors": "Against 16 measured energies of NH₃ and small organic molecules on Cu, Ag, Au and Pt, r²SCAN+rVV10 failed our check. It missed them by 0.22 eV on average (31% of their mean), always binding too strongly, and changes between like cases by 0.22 eV (42%). The other methods' errors in the energies were 11% in rev-vdW-DF2, 34% in vdW-DF2 and 55% in RPBE (4 cases). None of those adsorbates had F. Against the RPA on its own structures, on Cu, Ru, Mo and TiN, r²SCAN+rVV10 bound molecules more strongly by 0.42 eV on average (44%, in 38 cases), and atoms and radicals by 0.45 eV (12%, in 17). rev-vdW-DF2 did so by 21% and 13%. In 70 random cases, two searches that were at least as thorough as this one differed by over 0.05 eV in five (by up to 1.2 eV, or about 50%), and in a sixth only one of them found a minimum with the molecule whole. So a lower structure is missed in a few per cent or more. In 25 cases, 1.3 to 2 times the area moved the energy by 0.02 eV on average (1%), and 0.19 at most. On ten metallic faces two more held layers moved CO's and O's energies by 0.06 eV on average (2%), and by 0.13 at most.", "adsorption_energy_eV": {"r²SCAN+rVV10": -3.27, "rev-vdW-DF2": null, "vdW-DF2": null}, "why_null": {"rev-vdW-DF2": "It didn't keep this form in that functional. It is split into C4F4 (bonded to the surface's Mo) and 2 × F (bonded to the surface's Mo). Within the adsorbate 2 C–F bonds opened.", "vdW-DF2": "It didn't keep this form in that functional. It is split into C4F3 (bonded to the surface's Mo) and 3 × F (bonded to the surface's Mo). Within the adsorbate 3 C–F bonds opened."}, "lower_product_from_another_start": {"about": "So in r²SCAN+rVV10 the whole adsorbate is at best metastable. The barrier to this wasn't calculated and may be high, and other products may lie lower.", "binding": "It is split into C4F4 (bonded to the surface's Mo) and 2 × F (bonded to the surface's Mo). Within the adsorbate 2 C–F bonds opened.", "energy_from_the_same_zero_eV": {"r²SCAN+rVV10": -7.8, "rev-vdW-DF2": -7.02, "vdW-DF2": null}, "why_null": {"vdW-DF2": "It didn't keep this form in that functional. It is split into 3 × F (bonded to the surface's Mo) and C4F3 (bonded to the surface's Mo). Within the adsorbate 3 C–F bonds opened."}}, "log10_of_the_desorption_rate_per_s": {"about": "Only an estimate, which takes the binding energy for the barrier. Its prefactor of 1e16 per second is assumed, and could be off by two or three powers of ten. Each 0.1 eV of error in the energy is about another, and r²SCAN+rVV10 mostly binds too strongly, so the true rate is probably higher. A reaction may come first.", "150 °C": {"r²SCAN+rVV10": -23}, "300 °C": {"r²SCAN+rVV10": -13}}, "in_r²SCAN+rVV10": {"geometry": {"about": "A bond here is a distance within 0.4 Å of the sum of two covalent radii, or 0.3 Å with H.", "binding": "2 of its C are each bonded to 1 Mo of the surface; 2 of its C are each bonded to 2 Mo of the surface; 3 of its F are each bonded to 1 Mo of the surface.", "bonds_to_the_surface": {"adsorbate C (which had bonds to 1 C and 2 F) to surface Mo": {"ang": [2.13, 2.16, 2.69], "bond_index_ICOBI": [0.62, 0.52, 0.11]}, "adsorbate C (which had bonds to 2 C and 1 F) to surface Mo": {"ang": [2.22, 2.31, 2.33], "bond_index_ICOBI": [0.43, 0.31, 0.35]}, "adsorbate F (which had bonds to 1 C) to surface Mo": {"ang": [2.28, 2.35, 2.5], "bond_index_ICOBI": [0.18, 0.13, 0.09]}}, "height_of_its_lowest_C_over_the_outermost_Mo_ang": 1.88, "its_most_changed_bonds_free_and_adsorbed_ang": {"C–F": [[1.349, 1.544], [1.312, 1.449], [1.308, 1.391], [1.312, 1.386]], "C–C": [[1.333, 1.519], [1.333, 1.43], [1.437, 1.431]]}, "largest_move_in_the_slab_but_for_H_ang": {"Mo": 0.17}, "shortest_distance_to_its_periodic_images_ang": 5.13}, "parts_of_the_energy_eV": {"straining_the_slab": 0.25, "straining_the_adsorbate": 4.78, "between_its_periodic_images_without_the_slab": 0.0, "joining_the_two_in_those_shapes": -8.3}, "rVV10's_term_within_the_whole_eV": -0.68, "bader_charges_e": {"net_on_the_adsorbate's_atoms": -1.82, "at_its_closest_bonds_before_and_after": {"adsorbate C (which had bonds to 2 C and 1 F)": [0.72, 0.49], "adsorbate C (which had bonds to 1 C and 2 F)": [1.26, 0.94], "adsorbate F (which had bonds to 1 C)": [-0.65, -0.61], "surface Mo": [-0.07, 0.31]}}, "dipole_of_the_free_adsorbate_debye": 1.0, "work_function_clean_and_covered_eV": [4.74, 5.12], "d_band_centre_of_the_clean_site_from_the_fermi_level_eV": {"Mo": -0.22}, "other_relaxed_structures": [{"binding": "3 of its C are each bonded to 1 Mo of the surface; 1 of its C is bonded to 2 Mo of the surface; 2 of its F are each bonded to 1 Mo of the surface.", "closest_bonds": ["adsorbate C (which had bonds to 1 C and 2 F) to surface Mo, 2.11 Å", "adsorbate C (which had bonds to 1 C and 2 F) to surface Mo, 2.22 Å"], "energy_from_the_same_zero_eV": -3.19}], "structure": {"about": "In Å, from the slab's nearest atom, with z along the outward normal.", "cell_ang": [[10.891, 0.0, 0.0], [-3.63, 10.268, 0.0], [0.0, 0.0, 28.0]], "adsorbate": ["F -4.86 0.29 2.44", "C -3.65 0.77 1.96", "F -3.71 2.17 2.33", "C -2.50 0.02 2.37", "F -2.61 -0.90 3.37", "C -1.23 0.47 1.89", "F -0.95 1.95 2.21", "C 0.07 -0.28 2.11", "F 0.92 0.35 2.95", "F -0.12 -1.54 2.66"], "nearest_atoms_of_the_slab": ["Mo 0.00 0.00 0.00", "Mo -2.72 0.02 0.16", "Mo -0.90 2.65 0.04", "Mo -3.69 2.64 0.04", "Mo -5.49 0.03 0.04", "Mo 0.92 -2.54 0.02", "Mo -1.83 -2.57 -0.03", "Mo 2.73 0.04 0.00", "Mo -6.39 2.63 -0.02", "Mo 1.81 2.61 -0.03", "Mo -4.54 -2.53 -0.02", "Mo -4.54 5.17 0.00"]}}, "orbital_levels_from_the_vacuum_eV": {"about": "An empty level within 1.2 eV of the vacuum is left out.", "r²SCAN+rVV10": {"free_adsorbate": {"highest_filled": -6.39, "lowest_empty": -1.8}}}, "runs_below": "They are those on the slab with its adsorbate, and any that ran out of memory. The references' had like inputs, and are left out with their warnings. The first steps were stopped after six on purpose, which the DFT code can call a failure.", "run_times": ["relaxations with a learned potential, and not DFT (74 atoms): 39 s on one shared H100.", "search for poses with the learned potential PET-MAD-S 1.6.0 and D3 (74 atoms): 1,334 s on 16 vCPUs (AMD EPYC).", "r²SCAN+rVV10 first steps from several poses in the DFT code, 3 runs (74 atoms): 1,446 to 2,172 s each on 8 vCPUs (AMD EPYC, Intel Xeon).", "r²SCAN+rVV10 relaxation, 4 runs (74 atoms): 649 to 1,495 s each on 8 vCPUs (AMD EPYC, Intel Xeon).", "run in the DFT code that needed more memory, 2 runs: 310 to 924 s each on 8 vCPUs (AMD EPYC).", "r²SCAN+rVV10 single point (74 atoms): 476 s on 16 vCPUs (AMD EPYC).", "r²SCAN+rVV10 single point, 2 runs (74 atoms): 631 to 645 s each on 8 vCPUs (AMD EPYC, Intel Xeon).", "rev-vdW-DF2 relaxation, 2 runs (74 atoms): 472 to 2,128 s each on 8 vCPUs (AMD EPYC).", "rev-vdW-DF2 single point, 2 runs (74 atoms): 143 to 162 s each on 8 vCPUs (AMD EPYC).", "vdW-DF2 relaxation, 2 runs (74 atoms): 1,437 to 1,913 s each on 8 vCPUs (AMD EPYC).", "vdW-DF2 single point, 2 runs (74 atoms): 114 to 130 s each on 16 vCPUs (AMD EPYC)."]}